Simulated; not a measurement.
{"formula": "CaGe2O5", "space_group": "P-1", "property": "point defect", "of": {"defect": "interstitial Ge"}, "method": {"name": "HSE06 supercell at one k-point, with the atoms held where r²SCAN left them after a search in PBEsol, and corrected for its size", "program": "VASP 6.6.1, with our DFT code for the band gap and the permittivities, and pydefect 0.10.1 for the correction", "known_error": "This sort of defect wasn't checked systematically, but donors' levels deeper than 0.1 eV were 0.3 eV from measured ones on average, and anion vacancies' 0.5 eV."}, "notes": ["Charges from +4 to 0 were calculated, in a supercell of 80 atoms whose images lie 9.9 Å apart. There, at one mean-value k-point, away from Γ, VASP relaxed 19 defect structures with PBEsol, and then, with r²SCAN, the best at each charge that the defect held. A relaxation stops, often at its first step in the second functional, once it is predicted to gain under 4 meV more in the first or 8 meV in the second, and that gain is counted. One that runs out of steps may have up to 50 meV left. The size correction (after Kumagai and Oba) uses a static permittivity of 10.7 to 12.1 by axis.", "Only its likeliest places were calculated, so a lower one may have been missed. Only the nearest neighbours are listed, so longer bonds may be left out.", "The remaining notes are on the crystal's structure and ground state.", "The gap in r²SCAN is typically 20 to 30% too narrow, by our tests."], "caution": "Some of these results are doubtful; see the notes after them.", "structure": {"cell": {"a": 5.424, "b": 5.536, "c": 6.882, "alpha": 105.19, "beta": 101.96, "gamma": 106.73}, "sites": [["Ca", "2i", 0.3387, 0.6807, 0.2308], ["Ge", "1a", 0, 0, 0], ["Ge", "1b", 0, 0, 0.5], ["Ge", "2i", 0.3113, 0.6807, 0.7421], ["O", "2i", 0.068, 0.9299, 0.2459], ["O", "2i", 0.0787, 0.6851, 0.8849], ["O", "2i", 0.2597, 0.3571, 0.5812], ["O", "2i", 0.3, 0.8867, 0.589], ["O", "2i", 0.3777, 0.2346, 0.0656]], "relaxed_in": "r²SCAN", "starting_structure": "a measured one from the Crystallography Open Database"}, "values": {"host_band_gap_eV": 4.62, "stable_charges": [4, 2, 0], "further_charges_may_be_stable": true, "transition_levels": [{"charges": "+4/+2", "above_valence_band_eV": 2.42, "below_conduction_band_eV": 2.2}, {"charges": "+2/0", "above_valence_band_eV": 3.62, "below_conduction_band_eV": 1.0}]}, "ground_state": {"method": "r²SCAN", "program": "our DFT code", "energy_above_hull_meV_per_atom": 0, "magnetic_order": "none"}, "notes_on_the_results": {"notes": ["VASP then ran HSE06 on five of the defect's structures and on the perfect cell, with the atoms held. Those are the states that were stable in r²SCAN or might become so, and the hybrid hasn't tested any other charge. The valence-band top is the perfect cell's highest level, moved by r²SCAN's step from its k-point to the true top, and the gap of 4.6 eV is HSE06's by our DFT code.", "As the Fermi level rises through the gap, the defect's charge goes from +4 to +2, then 0. (+4/+2) lies 2.42 eV above the valence-band top and 2.20 eV below the conduction-band bottom. It takes more than one electron at once (negative U), and there the charge +3 lies 0.41 eV higher. (+2/0) lies 3.62 eV above the valence-band top and 1.00 eV below the conduction-band bottom. It takes more than one electron at once (negative U), and there the charge +1 lies 0.13 eV higher. No negative state was found to be stable in the gap.", "Counting from the valence-band top, the study from r²SCAN's energies, in the same gap, has (+4/+2) at 2.38 eV; (+2/0) at 3.56 eV.", "At a charge of +2, it has 3 O at 1.84 to 2.11 Å. At a charge of 0, it has 2 O at 1.89 to 1.94 Å, and one O atom has moved 0.8 Å away from it. At a charge of +4, it has 5 O at 1.78 to 1.93 Å, and one Ge atom has moved 1.2 Å away from it.", "No run was made at a negative charge, since the search stops where PBEsol shows no level of the defect's own for more electrons, so such a state isn't ruled out.", "HSE06 often makes so wide a gap too narrow, by a few tenths of an eV or, in the widest, by over 2 eV, so levels may lie further from one edge or both than is given, and one just inside the true gap may be missed.", "Another form of this crystal is 2 meV per atom lower, so this one may be unstable to a distortion that this supercell can't hold."]}, "run_times": {"this_property": ["Our DFT code, r²SCAN single point (16 atoms, 60 k-points): 7 s on 4 vCPUs (AMD EPYC).", "Our DFT code, HSE06 single point with band energies (16 atoms, 36 k-points, bands at 1 k-point): 27 s on 16 vCPUs (AMD EPYC).", "Our DFT code, r²SCAN single point with band energies (16 atoms, 120 k-points, bands at 4 k-points): 8 s on 16 vCPUs (AMD EPYC).", "Our DFT code, r²SCAN DFPT Γ-point phonons, permittivity and Born charges with their ground state (16 atoms, 60 k-points, 60-point k-mesh for the density and further k-points of its own for the field's response): 38 s on 16 vCPUs (AMD EPYC).", "pydefect, finite-size charge corrections, 22 runs: 2 to 3 s each on 4 vCPUs (AMD EPYC), summing to 57 s.", "Its runs, timed or not, include those on the perfect crystal, and the semilocal search for the defect's structures."]}}